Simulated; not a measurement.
{"formula": "ZrRuB4", "space_group": "Cmmm", "property": "orbital make-up of the electronic states", "method": {"name": "r²SCAN, with Löwdin's projections of the states", "program": "our DFT code", "known_error": "In our tests on 61 crystals, our DFT code and VASP agreed within 0.05 eV on a centre and 1 point on a share nine times in ten, but another choice of orbitals often changes a share by 10 to 60% of itself, and typically moves a centre by 0.1 eV, or by 0.3 for an early metal's d and 0.7 for a metal's p."}, "notes": ["Our DFT code projects the states on free atoms' orbitals, made orthogonal by Löwdin's method, and our own script averages over energy, so counts and shares are approximate.", "A shell's centre is the mean energy of the middle 80% of its filled states, over all its element's atoms, and its marks are the means around their 10% and 90% points. Its count includes its share of the bonds, so a formally empty shell has one too.", "Energies are from the Fermi level, and states are counted down to −12 eV, or −17 for Zr 4d and B 2p. A shell may have gaps between its marks, so its centre is a mean and needn't be a level. Weight in a distant band can pull a mark far out, and the centre too.", "Densities of states are of both spins, and are converged to about 5%, except beside narrow peaks and in dips. Those at the Fermi level are averaged over about 0.1 eV, so beside a steep edge they take in its tail.", "The rest of the states lies in shells that aren't named, such as most elements' outer s, or in no orbital, as between the atoms. Most metals' empty p shells aren't projected on, so their neighbours' counts and shares take in part of that weight."], "values": {"filled_shells": {"Zr 4d": {"electrons_per_atom": 2.8, "centre_eV": -4.19, "lower_mark_eV": -9.4, "upper_mark_eV": -1.0}, "Ru 4d": {"electrons_per_atom": 7.1, "centre_eV": -3.78, "lower_mark_eV": -7.5, "upper_mark_eV": -1.1}, "B 2p": {"electrons_per_atom": 2.5, "centre_eV": -5.56, "lower_mark_eV": -10.4, "upper_mark_eV": -2.1}}, "states_at_the_fermi_level_per_eV_per_atom": 0.25, "mean_states_per_eV_per_atom_in_ranges_from_the_fermi_level": {"−1.5 to 0 eV": 0.24, "−0.3 to 0 eV": 0.24, "0 to 0.3 eV": 0.23, "0 to 1.5 eV": 0.27}, "shares_at_the_fermi_level_percent": {"Ru 4d": 42, "B 2p": 30, "Zr 4d": 24, "the rest": 4}, "states_at_the_fermi_level_per_eV_per_atom_of_its_element": {"Zr 4d": 0.36, "Ru 4d": 0.63, "B 2p": 0.11}}, "structure": {"cell": {"a": 7.235, "b": 9.196, "c": 3.43}, "sites": [["Zr", "4i", 0, 0.2006, 0], ["Ru", "4g", 0.3106, 0, 0], ["B", "4h", 0.1181, 0, 0.5], ["B", "4j", 0, 0.4062, 0.5], ["B", "8q", 0.2217, 0.3391, 0.5]], "relaxed_in": "r²SCAN", "starting_structure": "a calculated one, made by putting other elements into a structure from the Materials Project or the Crystallography Open Database and relaxing it with the learned potential PET-OMat"}, "ground_state": {"method": "r²SCAN", "program": "our DFT code", "energy_above_hull_meV_per_atom": 30, "magnetic_order": "none"}, "notes_on_the_results": {"notes": ["Within 1.5 eV of the Fermi level the density of states, per eV and atom and averaged over about 0.1 eV, is highest (0.37) at the upper end of that range. Within 1.5 eV of the Fermi level it is lowest (0.18) at −0.40 eV."]}, "run_times": {"this_property": ["Our DFT code, r²SCAN single point with density of states (12 atoms, 360 k-points, 2,736-point k-mesh for the density of states): 18 s on 16 vCPUs (AMD EPYC)."]}}